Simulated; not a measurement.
{"formula": "Mg2CrRh5B2", "space_group": "P4/mbm", "property": "vacancy", "of": {"defect": "Cr vacancy", "charge": 0}, "method": {"name": "r²SCAN supercell, relaxed in a fixed cell", "program": "dft", "known_error": "In 25 pure metals the vacancy's energy was 0.3 eV from the measured one on average and up to 1.1 eV off; no alloy or metallic compound was checked, and of magnetic compounds only two oxides, whose O vacancies were 0.3 and 0.9 eV too high."}, "notes": ["It is in an antiferromagnetic supercell of 80 atoms that repeats every 11.0 Å.", "In the compound the chemical potential of Cr is at most its element's, and wherever it is lower, the vacancy costs less by as much.", "The remaining notes are on the crystal's structure and ground state.", "r²SCAN can give a metal moments that are too large, or that the real one lacks, and can choose the wrong order."], "caution": "Some of these results are doubtful; see the notes after them.", "values": {"formation_energy_with_its_atom_put_in_its_element_eV": 1.73, "the_same_with_no_atom_moved_eV": 2.01, "element_as": "antiferromagnetic bcc Cr (space group Im-3m)", "change_of_net_moment_muB": 3.1}, "structure": {"cell": {"a": 9.399, "c": 2.897}, "sites": [["Mg", "4g", 0.1769, 0.6769, 0], ["Cr", "2a", 0, 0, 0], ["Rh", "2c", 0, 0.5, 0.5], ["Rh", "8j", 0.0711, 0.2176, 0.5], ["B", "4g", 0.3756, 0.8756, 0]], "relaxed_in": "r²SCAN", "starting_structure": "a calculated one from the Materials Cloud three-dimensional crystals database, as copied in the data set Massive Atomic Diversity"}, "ground_state": {"method": "r²SCAN", "program": "dft", "energy_above_hull_meV_per_atom": 0, "magnetic_order": "antiferromagnetic"}, "notes_on_the_results": {"notes": ["The energy with no atom moved is rough, since it adds the gain by relaxing as found on the relaxation's coarser k-points.", "Relaxing moves the nearest atoms: 8 Rh by 0.06 Å inwards; 2 Cr by 0.03 Å outwards.", "The final run's finer k-points lowered the vacancy's energy by 0.11 eV, which is included. A learned potential (PET-OMat) gave DFT its first guess, and found no other low minimum by pushing the atoms around this vacancy."]}, "run_times": {"this_property": ["The learned potential PET-OMat, relaxations of a supercell with a vacancy (79 atoms, 1 defect position): 38 s on 16 vCPUs (AMD EPYC).", "r²SCAN relaxation in a fixed cell, 2 runs (3×3×3 k-mesh, spin-polarised, 5 steps): 45 s (79 atoms) and 1.8 min (80 atoms) on 16 vCPUs.", "r²SCAN single point, 4 runs (spin-polarised): from 14 s (40 atoms, 54 k-points) to 3.1 min (79 atoms, 144 k-points) on 16 vCPUs, summing to 5.0 min.", "Together these used 2.2 vCPU-hours.", "Its runs, timed or not, include those on the perfect crystal, but not any shared ones behind its element's energy."]}}